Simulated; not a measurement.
{"material": "amorphous In₄₃Al₂₈Sn₂₁Zn₈ oxide", "family": "amorphous oxide semiconductors", "design": {"base": "In", "second": "Zn", "second_percent": 8, "third": "Al", "third_percent": 28, "fourth": "Sn", "fourth_percent": 21}, "nominal_atomic_percent": {"Al": 10.92, "In": 16.76, "O": 61.01, "Sn": 8.19, "Zn": 3.12}, "method": "One cell of this glass, which learned potentials quenched from the melt and DFT then relaxed. One cell's values scatter about the glass's. Springs kept the hot anions from pairing. So fast a quench leaves more disorder than a real glass has, and the composition may really crystallise or unmix. VASP then calculated the cells in r²SCAN+rVV10 at one k-point, without spin. A cell counts as relaxed if no force is over 0.15 eV/Å. A learned potential proposes how the ions follow a strain or a field, and directions in which it slides are pinned. That can leave one cell's modulus a fifth too high. The moduli are Voigt's averages, an upper bound. Neighbours are counted within 1.32 times the cation's usual distance to its three nearest anions, and their means are over the cations. The mean bond length averages each kind of bond's median. The formation energy is from the elements' crystals and molecules, whose runs had their own cutoff and k-meshes, with no correction. The electrons' responses are plain r²SCAN's. ε∞ is from our DFT code, by perturbation theory on a 3×3×3 mesh, with the cells as VASP had relaxed them. The ions' part of κ is VASP's, with Born charges from a finite field at one k-point. The spectrum is VASP's, of independent electrons on a 3×3×3 mesh, with the empty bands raised by HSE06's shift. Tauc's line is fitted where α is 30,000 to 200,000 per cm, and no gap is given where it ends well below the cells' lowest transitions. The index is at 633 nm, from our DFT code's ε∞, with that spectrum's dispersion.", "check_against_measurements": {"summary": "Against measurements on dense films and bulk glasses of oxides and oxynitrides, this method's mean error, and its root-mean-square error in a change, were: density 1% low and 5% (45 cases); Young's modulus 18% low and 21% (29 cases); index 1% high and 3% (34 cases); dielectric constant κ 3% low and 37% (76 cases); Tauc gap 13% low and 23% (31 cases, and 1 with no value). Over amorphous materials of all sorts, they were 1% high and 2% for 50 bond lengths, and 1% high and 13% for 53 coordination numbers. No formation energy or thermal conductivity was compared. Those cases had ε∞ from VASP's finite field at one k-point, so the index and κ with our DFT code's ε∞ haven't been compared with measurements.", "properties": {"density": {"bar": "met", "least_change_taken_as_resolved": "12%"}, "Young's modulus": {"bar": "missed, with an error in a change of 21% (23% among films), against a bar of 11% and 64% for predicting no change", "least_change_taken_as_resolved": "26%"}, "refractive index": {"bar": "missed, with an error in a change of 4.1% among films, against a bar of 3.5% and 19% for predicting no change", "least_change_taken_as_resolved": "7%"}, "dielectric constant κ": {"bar": "missed, with an error in a change of 37% (45% among films), against a bar of 15% and 90% for predicting no change", "least_change_taken_as_resolved": "57%"}, "mean bond length": {"bar": "missed, with an error in a change of 2.7% among films, against a bar of 2% and 22% for predicting no change", "least_change_taken_as_resolved": "4%"}, "mean coordination number": {"bar": "missed, with an error in a change of 13% (15% among films), against a bar of 10% and 69% for predicting no change", "least_change_taken_as_resolved": "17%"}}}, "atoms_in_the_cell": {"Al": 11, "In": 17, "O": 61, "Sn": 8, "Zn": 3}, "density_g_per_cm3": 5.672, "youngs_modulus_gpa": 110.213, "mean_coordination": 5.051, "mean_bond_length_angstrom": 2.024, "formation_energy_ev_per_atom": -2.134, "static_dielectric_constant": 12.944, "refractive_index": 2.007, "bulk_modulus_gpa": 98.723, "shear_modulus_gpa": 41.94, "electronic_dielectric_constant": 3.856, "hse06_gap_between_levels_at_gamma_ev": 2.552, "failures": [], "structure_from_the_learned_potential": {"cubic_cell_side_angstrom": 10.886, "positions_angstrom": {"Al": [[9.53, 5.551, 1.057], [4.403, 4.27, 0.942], [2.366, 8.404, 3.733], [10.42, 8.399, 10.527], [4.813, 0.424, 6.129], [8.254, 10.58, 9.362], [4.646, 8.132, 7.909], [7.132, 10.613, 1.119], [9.574, 10.147, 2.151], [7.061, 9.49, 6.182], [4.607, 2.799, 7.731]], "In": [[1.212, 3.704, 6.38], [4.485, 7.908, 0.682], [2.954, 5.637, 8.628], [7.431, 2.381, 6.306], [5.357, 7.148, 4.768], [1.736, 9.736, 8.216], [10.708, 5.186, 8.971], [7.474, 7.411, 2.458], [6.77, 2.64, 2.355], [10.611, 1.19, 7.657], [4.045, 3.816, 4.415], [1.779, 9.976, 0.805], [6.415, 5.481, 7.215], [2.493, 2.046, 9.646], [10.386, 9.221, 5.279], [8.705, 8.025, 8.08], [9.963, 1.865, 4.192]], "O": [[10.351, 2.604, 2.24], [1.482, 9.702, 4.566], [4.452, 2.185, 6.102], [1.647, 5.207, 10.105], [4.051, 0.03, 4.579], [7.869, 6.128, 0.912], [10.668, 6.782, 0.556], [0.961, 1.74, 5.298], [7.721, 6.224, 8.64], [8.564, 8.491, 5.967], [8.008, 9.294, 2.034], [5.491, 9.763, 1.018], [9.811, 10.664, 3.801], [9.211, 1.196, 9.308], [5.399, 7.686, 2.605], [10.791, 9.968, 7.175], [10.499, 4.22, 4.844], [1.799, 0.951, 8.018], [1.305, 5.618, 7.346], [7.585, 9.881, 7.907], [4.481, 10.235, 7.556], [3.15, 0.056, 10.387], [1.285, 4.684, 2.064], [8.82, 9.083, 10.079], [10.76, 9.201, 1.364], [1.478, 0.659, 2.226], [7.945, 2.993, 4.021], [4.781, 1.707, 9.124], [8.834, 0.513, 1.127], [9.248, 1.547, 6.128], [10.41, 7.265, 8.942], [0.003, 3.302, 7.999], [3.253, 9.377, 2.519], [5.565, 4.335, 10.524], [4.793, 6.318, 8.302], [3.362, 7.646, 4.936], [9.752, 4.276, 10.725], [0.726, 2.061, 10.842], [6.29, 3.344, 7.881], [0.375, 7.231, 5.076], [3.104, 3.572, 8.106], [7.634, 2.794, 0.502], [6.26, 9.173, 4.524], [1.649, 7.126, 2.756], [2.836, 8.032, 7.765], [8.039, 4.467, 6.311], [2.837, 2.456, 3.392], [3.788, 5.899, 0.971], [6.553, 0.448, 5.991], [5.981, 7.978, 6.723], [5.085, 8.608, 9.585], [0.65, 9.655, 9.917], [6.803, 0.273, 10.263], [7.325, 6.353, 4.191], [6.339, 0.651, 2.498], [2.258, 4.833, 4.905], [3.181, 3.034, 0.565], [9.645, 5.688, 2.862], [5.156, 3.896, 2.541], [5.164, 5.146, 5.525], [2.497, 8.052, 0.143]], "Sn": [[0.709, 5.653, 3.807], [1.771, 6.328, 0.874], [9.596, 2.219, 0.239], [4.941, 10.606, 9.602], [1.528, 2.679, 1.752], [8.611, 4.89, 4.48], [5.145, 9.921, 3.066], [2.174, 0.649, 4.117]], "Zn": [[6.398, 2.684, 9.891], [6.93, 5.611, 10.228], [1.983, 7.052, 6.221]]}}, "structure_relaxed_by_dft": {"cubic_cell_side_angstrom": 10.856, "positions_angstrom": {"Al": [[9.484, 5.539, 1.047], [4.389, 4.251, 0.929], [2.364, 8.389, 3.705], [10.386, 8.386, 10.507], [4.788, 0.416, 6.121], [8.227, 10.561, 9.331], [4.643, 8.111, 7.885], [7.119, 10.599, 1.111], [9.553, 10.124, 2.151], [7.039, 9.47, 6.157], [4.593, 2.814, 7.702]], "In": [[1.234, 3.689, 6.38], [4.479, 7.875, 0.67], [2.941, 5.648, 8.616], [7.408, 2.369, 6.289], [5.342, 7.119, 4.751], [1.72, 9.68, 8.206], [10.658, 5.182, 8.936], [7.457, 7.4, 2.457], [6.753, 2.658, 2.343], [10.589, 1.183, 7.634], [4.039, 3.804, 4.403], [1.782, 9.952, 0.811], [6.413, 5.482, 7.201], [2.479, 2.043, 9.612], [10.357, 9.197, 5.261], [8.692, 8.009, 8.052], [9.941, 1.873, 4.189]], "O": [[10.322, 2.602, 2.238], [1.476, 9.67, 4.552], [4.435, 2.181, 6.078], [1.63, 5.171, 10.077], [4.039, 0.021, 4.568], [7.822, 6.11, 0.913], [10.629, 6.764, 0.545], [0.969, 1.734, 5.313], [7.743, 6.196, 8.621], [8.54, 8.471, 5.945], [7.981, 9.284, 2.041], [5.489, 9.736, 1.004], [9.785, 10.645, 3.798], [9.179, 1.204, 9.274], [5.379, 7.652, 2.591], [10.753, 9.928, 7.162], [10.48, 4.189, 4.836], [1.808, 0.928, 7.991], [1.291, 5.607, 7.329], [7.547, 9.861, 7.886], [4.465, 10.178, 7.533], [3.154, 0.07, 10.387], [1.285, 4.662, 2.055], [8.784, 9.069, 10.066], [10.737, 9.158, 1.384], [1.464, 0.653, 2.234], [7.912, 2.996, 4.02], [4.756, 1.693, 9.071], [8.815, 0.519, 1.124], [9.218, 1.527, 6.112], [10.403, 7.271, 8.918], [0.002, 3.284, 7.991], [3.246, 9.363, 2.496], [5.535, 4.298, 10.473], [4.801, 6.298, 8.307], [3.358, 7.638, 4.915], [9.729, 4.267, 10.696], [0.723, 2.036, 10.813], [6.283, 3.333, 7.86], [0.338, 7.192, 5.051], [3.08, 3.578, 8.066], [7.618, 2.804, 0.498], [6.242, 9.149, 4.505], [1.65, 7.105, 2.742], [2.835, 7.984, 7.748], [8.033, 4.462, 6.31], [2.83, 2.449, 3.392], [3.769, 5.879, 0.957], [6.529, 0.441, 5.976], [5.973, 7.945, 6.701], [5.082, 8.581, 9.56], [0.636, 9.659, 9.908], [6.78, 0.302, 10.233], [7.305, 6.333, 4.184], [6.305, 0.67, 2.473], [2.262, 4.827, 4.886], [3.179, 3.003, 0.567], [9.621, 5.656, 2.848], [5.134, 3.901, 2.532], [5.146, 5.127, 5.527], [2.49, 8.026, 0.118]], "Sn": [[0.711, 5.624, 3.79], [1.758, 6.306, 0.86], [9.571, 2.223, 0.232], [4.925, 10.575, 9.58], [1.526, 2.663, 1.749], [8.599, 4.882, 4.484], [5.138, 9.906, 3.048], [2.168, 0.651, 4.12]], "Zn": [[6.393, 2.643, 9.852], [6.897, 5.582, 10.189], [1.971, 7.024, 6.186]]}}, "run_times": ["r²SCAN response to a field in our DFT code, 4 runs (100 to 103 atoms): 27 to 40 s each on one H100."]}